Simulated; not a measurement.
{"series": "H in the O vacancy → the vacancy + H on a nearby anion, in a cell of charge +1, at the vacancy that O113 leaves in a stack of amorphous HfO₂ on amorphous InGa₃Zn₂O₈, and in stacks made from the same glass, by the channel's share of In among In and Ga", "what_changes": "the channel's share of In among In and Ga, and with it the glass's own bonds and built-in field, as it rearranged when its cations were replaced. So a change between members is partly an accident of this small cell, and needn't have the sign of the mean over a film", "about": "These values are gathered from the members' own records, and the series may have further members that aren't given here. A pair of members is compared in the methods that have both. The methods disagree on it if two put it in opposite orders, each by more than any stated margin, and it's otherwise too close to tell if one is within that margin. Signs are counted likewise. A percentage is null where the mean size is within the margin. Agreement between methods doesn't show that they're right.", "quantities": [{"quantity": "the barrier from the start, in eV", "methods_and_checks": ["Plane-wave PAW DFT, with waves that fade out about a cutoff of 510 eV and end at 561, the one k-point (¼, ¼, ¼) and 0.01 eV of Gaussian smearing. A learned potential proposed each route, and r²SCAN and HSE06 each relaxed its ends and its elastic band, unless a member's note says otherwise. The other hybrids are single points on HSE06's path, and the other functionals on r²SCAN's. Each member has its own lowest route, so the partner atoms can differ, as well as what the series changes. A route has a start and an end. Each is this route's own local minimum, with the reactants or the products side by side, and their lowest form can lie well under it. Against 10 measured activation energies of H₂'s reaction with dangling bonds and of the H's loss, with zero-point terms, HSE06 was 0.35 eV off on average (16% of their size). That missed our marks, but beat predicting no change between like cases. The others' mean misses were: HISS 0.36 eV (17%), r²SCAN 0.39 eV (18%). At the Si and Ge of a channel, its barriers counted from H₂ in the gas were on average 0.33 eV too low (21%), and its energies to free an H atom 0.48 eV too high (18%). Some of the measured barriers count from H₂ dissolved in the oxide, which could move that first error by 0.1 eV (6%) either way. Those are all in Si, SiGe, SiC or SiO₂, and no other material's, passivant's or step's energy was checked."], "members": [{"member": "25%: a vacancy of O, with amorphous InGa₃Zn₂O₈", "HSE06": 1.03, "HISS": 1.19, "r²SCAN": 1.12}, {"member": "50%: a vacancy of O, with amorphous InGaZnO₄", "note": "In HSE06 and r²SCAN the program warned that an end may lie above its minimum, which would make the barrier from it too low. In HSE06 and r²SCAN an atom over 5 Å away moves by over 0.4 Å between the ends, so the energies may include a change in the stack itself. In HSE06 the path passes a well of at least 0.43 eV, so it is more than one step, and only one of its tops was climbed. In HSE06 the path dips at least 0.24 eV under its start on that side of the top, so the barrier from that dip is higher. In r²SCAN the path passes a well of at least 0.76 eV, so it is more than one step, and only one of its tops was climbed. In r²SCAN the path dips at least 0.61 eV under its start on that side of the top, so the barrier from that dip is higher.", "HSE06": 1.26, "HISS": 1.45, "r²SCAN": 1.27}, {"member": "75%: a vacancy of O, with amorphous In₃GaZn₂O₈", "HSE06": 1.36, "HISS": 1.53, "r²SCAN": 1.4}], "agreement": {"margin": 0.05, "all methods": {"on_each_member's_sign": {"agree": 3, "disagree": 0}, "on_each_pair's_order": {"agree": 3, "disagree": 0}}, "HISS against HSE06": {"on_each_member's_sign": {"agree": 3, "disagree": 0}, "on_each_pair's_order": {"agree": 3, "disagree": 0}, "mean_difference": 0.173, "mean_absolute_difference_as_percent_of_the_mean_size": 14.2, "mean_absolute_difference_in_changes_between_members_as_percent_of_their_mean_size": 9.1}, "r²SCAN against HSE06": {"on_each_member's_sign": {"agree": 3, "disagree": 0}, "on_each_pair's_order": {"agree": 3, "disagree": 0}, "mean_difference": 0.0467, "mean_absolute_difference_as_percent_of_the_mean_size": 3.8, "mean_absolute_difference_in_changes_between_members_as_percent_of_their_mean_size": 24.2}}}, {"quantity": "the reverse barrier, in eV", "methods_and_checks": ["Plane-wave PAW DFT, with waves that fade out about a cutoff of 510 eV and end at 561, the one k-point (¼, ¼, ¼) and 0.01 eV of Gaussian smearing. A learned potential proposed each route, and r²SCAN and HSE06 each relaxed its ends and its elastic band, unless a member's note says otherwise. The other hybrids are single points on HSE06's path, and the other functionals on r²SCAN's. Each member has its own lowest route, so the partner atoms can differ, as well as what the series changes. A route has a start and an end. Each is this route's own local minimum, with the reactants or the products side by side, and their lowest form can lie well under it. Against 10 measured activation energies of H₂'s reaction with dangling bonds and of the H's loss, with zero-point terms, HSE06 was 0.35 eV off on average (16% of their size). That missed our marks, but beat predicting no change between like cases. The others' mean misses were: HISS 0.36 eV (17%), r²SCAN 0.39 eV (18%). At the Si and Ge of a channel, its barriers counted from H₂ in the gas were on average 0.33 eV too low (21%), and its energies to free an H atom 0.48 eV too high (18%). Some of the measured barriers count from H₂ dissolved in the oxide, which could move that first error by 0.1 eV (6%) either way. Those are all in Si, SiGe, SiC or SiO₂, and no other material's, passivant's or step's energy was checked."], "members": [{"member": "25%: a vacancy of O, with amorphous InGa₃Zn₂O₈", "HSE06": 0.67, "HISS": 0.7, "r²SCAN": 0.56}, {"member": "50%: a vacancy of O, with amorphous InGaZnO₄", "note": "In HSE06 and r²SCAN the program warned that an end may lie above its minimum, which would make the barrier from it too low. In HSE06 and r²SCAN an atom over 5 Å away moves by over 0.4 Å between the ends, so the energies may include a change in the stack itself. In HSE06 the path passes a well of at least 0.43 eV, so it is more than one step, and only one of its tops was climbed. In HSE06 the path dips at least 0.24 eV under its start on that side of the top, so the barrier from that dip is higher. In r²SCAN the path passes a well of at least 0.76 eV, so it is more than one step, and only one of its tops was climbed. In r²SCAN the path dips at least 0.61 eV under its start on that side of the top, so the barrier from that dip is higher.", "HSE06": 1.38, "HISS": 1.46, "r²SCAN": 1.24}], "agreement": {"margin": 0.05, "all methods": {"on_each_member's_sign": {"agree": 2, "disagree": 0}, "on_each_pair's_order": {"agree": 1, "disagree": 0}}, "HISS against HSE06": {"on_each_member's_sign": {"agree": 2, "disagree": 0}, "on_each_pair's_order": {"agree": 1, "disagree": 0}, "mean_difference": 0.055, "mean_absolute_difference_as_percent_of_the_mean_size": 5.4, "mean_absolute_difference_in_changes_between_members_as_percent_of_their_mean_size": 7.0}, "r²SCAN against HSE06": {"on_each_member's_sign": {"agree": 2, "disagree": 0}, "on_each_pair's_order": {"agree": 1, "disagree": 0}, "mean_difference": -0.125, "mean_absolute_difference_as_percent_of_the_mean_size": 12.2, "mean_absolute_difference_in_changes_between_members_as_percent_of_their_mean_size": 4.2}}}, {"quantity": "the reaction energy, in eV", "methods_and_checks": ["Plane-wave PAW DFT, with waves that fade out about a cutoff of 510 eV and end at 561, the one k-point (¼, ¼, ¼) and 0.01 eV of Gaussian smearing. A learned potential proposed each route, and r²SCAN and HSE06 each relaxed its ends and its elastic band, unless a member's note says otherwise. The other hybrids are single points on HSE06's path, and the other functionals on r²SCAN's. Each member has its own lowest route, so the partner atoms can differ, as well as what the series changes. A route has a start and an end. Each is this route's own local minimum, with the reactants or the products side by side, and their lowest form can lie well under it. Against 10 measured activation energies of H₂'s reaction with dangling bonds and of the H's loss, with zero-point terms, HSE06 was 0.35 eV off on average (16% of their size). That missed our marks, but beat predicting no change between like cases. The others' mean misses were: HISS 0.36 eV (17%), r²SCAN 0.39 eV (18%). At the Si and Ge of a channel, its barriers counted from H₂ in the gas were on average 0.33 eV too low (21%), and its energies to free an H atom 0.48 eV too high (18%). Some of the measured barriers count from H₂ dissolved in the oxide, which could move that first error by 0.1 eV (6%) either way. Those are all in Si, SiGe, SiC or SiO₂, and no other material's, passivant's or step's energy was checked."], "members": [{"member": "25%: a vacancy of O, with amorphous InGa₃Zn₂O₈", "HSE06": 0.37, "HISS": 0.49, "r²SCAN": 0.56}, {"member": "50%: a vacancy of O, with amorphous InGaZnO₄", "note": "In HSE06 and r²SCAN the program warned that an end may lie above its minimum, which would make the barrier from it too low. In HSE06 and r²SCAN an atom over 5 Å away moves by over 0.4 Å between the ends, so the energies may include a change in the stack itself. In HSE06 the path passes a well of at least 0.43 eV, so it is more than one step, and only one of its tops was climbed. In HSE06 the path dips at least 0.24 eV under its start on that side of the top, so the barrier from that dip is higher. In r²SCAN the path passes a well of at least 0.76 eV, so it is more than one step, and only one of its tops was climbed. In r²SCAN the path dips at least 0.61 eV under its start on that side of the top, so the barrier from that dip is higher.", "HSE06": -0.12, "HISS": 0.0, "r²SCAN": 0.03}], "agreement": {"margin": 0.05, "all methods": {"on_each_member's_sign": {"agree": 1, "disagree": 0, "too_close_to_tell": 1}, "on_each_pair's_order": {"agree": 1, "disagree": 0}}, "HISS against HSE06": {"on_each_member's_sign": {"agree": 1, "disagree": 0, "too_close_to_tell": 1}, "on_each_pair's_order": {"agree": 1, "disagree": 0}, "mean_difference": 0.12, "mean_absolute_difference_as_percent_of_the_mean_size": 49.0, "mean_absolute_difference_in_changes_between_members_as_percent_of_their_mean_size": 0.0}, "r²SCAN against HSE06": {"on_each_member's_sign": {"agree": 1, "disagree": 0, "too_close_to_tell": 1}, "on_each_pair's_order": {"agree": 1, "disagree": 0}, "mean_difference": 0.17, "mean_absolute_difference_as_percent_of_the_mean_size": 69.4, "mean_absolute_difference_in_changes_between_members_as_percent_of_their_mean_size": 8.2}}}]}